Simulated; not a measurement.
{"formula": "Cu3CdTi4O12", "space_group": "Im-3", "property": "the electronic and static permittivities, Born charges and optical vibrations at Γ", "method": {"name": "the dielectric response, starting from the crystal as relaxed in PBE", "program": "our DFT code", "run_in": "PBE", "as_run": ["Our DFT code calculated the response to a field and the vibrations at Γ by perturbation theory in PBE, for the relaxed crystal, in its magnetic order."], "by_quantity": ["birefringence: PBE, of the electrons alone, at long wavelengths; in size", "refractive index: PBE, of the electrons alone, at long wavelengths"], "in_general": "Perturbation theory gives the electronic permittivity and, except in most magnets, the Born charges. Where it can't take the ground state's functional, another stands in. Harmonic vibrations give the ions' part. Against measurements, r²SCAN's electronic permittivity was typically 5% off (HSE06's 2%), at worst 31% high or 66% low, and the top frequency 3%. Across 120 crystals, r²SCAN's static permittivity was typically 4% off below 20, and 21% above. Our DFT code gives the electrons' response and force constants. A repeat uses VASP. Our own scripts take slopes where runs give only forces or Berry phases, impose symmetry and sum rules, find the modes, and apply Gonze and Lee's formulas.", "caveats": ["In our tests r²SCAN's ε∞ was 7% above measurement in GaAs, but 29% in Cu₂O, whose band edge has d states."]}, "notes": ["Our DFT code calculated the response to a field and the vibrations at Γ by perturbation theory in PBE, for the relaxed crystal, in its magnetic order."], "caution": "Some of these results are doubtful; see the notes after them.", "values": {"electronic_permittivity": 10.75, "static_permittivity": null, "refractive_index": 3.279, "birefringence": 0, "lowest_optical_vibration_at_Γ_in_cm⁻¹": -2, "highest_vibration_at_Γ_without_the_longitudinal_shift_in_cm⁻¹": 682, "highest_vibration_at_Γ_with_the_longitudinal_shift_in_cm⁻¹": 682}, "structure": {"cell": {"a": 7.453}, "sites": [["Cu", "6b", 0, 0.5, 0.5], ["Cd", "2a", 0, 0, 0], ["Ti", "8c", 0.25, 0.25, 0.25], ["O", "24g", 0, 0.1783, 0.3046]], "relaxed_in": "PBE", "starting_structure": "a measured one from the Crystallography Open Database"}, "notes_on_the_results": {"notes": ["Electronic permittivity ε∞, with the ions held: 10.75. Well below the gap and above the vibrations, the mean gives a refractive index of 3.279. In PBE, whose gaps are usually too narrow, the least direct gap is only 0.60 eV, so the index and the figures that follow from it may be too large. In our tests r²SCAN's ε∞ was 7% above measurement in GaAs, but 29% in Cu₂O, whose band edge has d states.", "Born charges in e, as means over directions: Cu +1.85 (principal values +1.12, +2.13 and +2.31), Cd +2.74, Ti +7.16, O −3.08 (principal values −5.22, −2.40 and −1.62).", "The static permittivity is too unsure to count as a result. A polar vibration, at 2i cm⁻¹, is too near zero to tell whether the crystal would distort, since for such a vibration a real frequency under 31 cm⁻¹ can't be told from an imaginary one. From the electrons and the real vibrations alone, the static permittivity would be 97.1.", "Optical vibrations at Γ, without the longitudinal shift, run from 2i to 682 cm⁻¹, and number 57. The lowest one's kinetic energy is 32% Cd, 30% Ti, 24% O and 14% Cu, and the highest one's 100% O. With the field that a long polar wave brings, the polar vibrations reach 611 cm⁻¹ at most, so the highest frequency is still the 682 of one that isn't polar."], "on_the_method": {"caveats": ["In PBE, whose gaps are usually too narrow, the least direct gap is only 0.60 eV, so the index and the figures that follow from it may be too large.", "The static permittivity is too unsure to count as a result. A polar vibration, at 2i cm⁻¹, is too near zero to tell whether the crystal would distort, since for such a vibration a real frequency under 31 cm⁻¹ can't be told from an imaginary one."]}}, "run_times": {"this_calculation": ["Our DFT code, PBE DFPT Γ-point phonons, permittivity and Born charges with their ground state (40 atoms, 5×5×5 k-mesh, 6×6×6 k-mesh for the field's response in a reduced basis, spin-polarised): 63 min on 32 vCPUs (AMD EPYC)."]}}